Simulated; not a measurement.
{"formula": "C14N4Cl4F6", "space_group": "P-1", "property": "Bader charges", "method": {"name": "r²SCAN+rVV10, with Bader's analysis of the density", "program": "our DFT code", "known_error": "In our tests on over 100 crystals, our DFT code's and VASP's mean charges of an element differed by 0.01 e in the median, and by about 0.3 e at most, in perchlorates, where our DFT code's match a calculation with all the electrons."}, "notes": ["Sites are numbered by element in the order of the structure's list, and are given only where an element's atoms differ by 0.05 e or more.", "A Bader charge is not an oxidation state: in a salt it's usually smaller, and in an alloy it also counts how the atoms share the space.", "Our own script averages the atoms' charges, and gives any maximum of the density on a bond between two like atoms of a non-metal or metalloid to those atoms.", "The remaining notes are on the crystal's structure and ground state.", "In a crystal of molecules, the gap in r²SCAN+rVV10 was typically 35 to 45% narrower than by G₀W₀ in our tests."], "structure": {"cell": {"a": 4.934, "b": 7.949, "c": 9.805, "alpha": 80.75, "beta": 83.27, "gamma": 77.14}, "sites": [["C", "2i", 0.0097, 0.4457, 0.4496], ["C", "2i", 0.0465, 0.2407, 0.2597], ["C", "2i", 0.06, 0.1319, 0.1436], ["C", "2i", 0.144, 0.6874, 0.5316], ["C", "2i", 0.1851, 0.4646, 0.3263], ["C", "2i", 0.3226, 0.7079, 0.4054], ["C", "2i", 0.3441, 0.5999, 0.3062], ["N", "2i", 0.1258, 0.7904, 0.629], ["N", "2i", 0.2038, 0.3595, 0.2308], ["Cl", "2i", 0.4419, 0.3798, 0.8415], ["Cl", "2i", 0.4908, 0.1323, 0.6169], ["F", "2i", 0.037, 0.0133, 0.8125], ["F", "2i", 0.0962, 0.774, 0.957], ["F", "2i", 0.3204, 0.0867, 0.0873]], "relaxed_in": "r²SCAN+rVV10", "starting_structure": "a measured one from the Crystallography Open Database"}, "values": {"mean_charges_e": {"C": 0.67, "N": -1.23, "Cl": -0.12, "F": -0.67}, "charges_of_unlike_sites_e": {"C1": 0.02, "C2": 1.25, "C3": 1.92, "C4": 0.62, "C5": 0.63, "C6": 0.13, "C7": 0.14}, "mean_basin_volumes_Å3": {"C": 7.3, "N": 16.2, "Cl": 27.3, "F": 15.1}}, "ground_state": {"method": "r²SCAN+rVV10", "program": "our DFT code", "energy_above_hull_meV_per_atom": 135, "magnetic_order": "none"}, "run_times": {"this_property": ["Our DFT code, r²SCAN+rVV10 single point with Bader charges (28 atoms, 112 k-points): 26 s on 16 vCPUs (AMD EPYC)."]}}